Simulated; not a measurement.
{"formula": "YAl3(BO3)4", "space_group": "R32", "property": "lattice thermal conductivity", "of": {"temperature_K": 300}, "method": {"name": "the phonons' Boltzmann equation with three-phonon, four-phonon and isotope scattering, and wave-like tunnelling between branches, on forces from r²SCAN", "program": "The DFT code, phono3py 4.13 and FourPhonon 1.3, with our own scripts for the force constants", "known_error": "In our test of r²SCAN near 300 K on 44 crystals that are bonded in three dimensions, it lay typically 13% above single crystals' measured values and 50% above polycrystals', and one in ten was off by a factor of 2."}, "notes": ["The crystal is taken as perfectly ordered, and any mixing of its elements on one kind of site, as in a solid solution, would usually lower the conductivity, and greatly if their masses differ widely.", "The conductivity is a mean over directions, for the perfect lattice as it is at 0 K, whether or not that survives to this temperature.", "The force constants were fitted to the forces in 70 randomly displaced supercells, with Born charges found by perturbation theory with r²SCAN.", "The strongest bonds set the cubic forces' share, which says little of a loosely held atom.", "The carriers' medians are weighted by the heat that each mode carries, and that of the free path needn't be the product of the other two. These medians follow whichever modes still carry the heat, so more scattering can raise them.", "Branches are counted from the lowest at each wavevector.", "The phonons' mesh has 375 wavevectors, and a listed mode's share of the heat is that of all its equivalent wavevectors together. The modes nearest Γ also stand for the longer waves that the mesh misses, so their shares, and those of the lowest frequencies, depend on the mesh.", "Tunnelling between branches is in the conductivity, and is left out of the shares of the heat and of the medians.", "The grains' walls are taken to scatter every phonon.", "An element's sites are numbered in the order in which the structure lists them.", "Wavevectors q are in the reciprocal axes of the conventional cell.", "The remaining notes are on the crystal's structure and ground state.", "The gap in r²SCAN is typically 20 to 30% too narrow, by our tests."], "values": {"conductivity_W_per_m_K": 10, "conductivity_by_axis_W_per_m_K": {"a": 10, "b": 10, "c": 11}, "isotopically_pure_conductivity_W_per_m_K": 10, "conductivity_in_100_nm_grains_W_per_m_K": 7.6, "frequency_below_which_heat_is_carried_in_100_nm_grains_cm-1": {"50%": 145, "90%": 328}, "percent_of_heat_by_the_lowest_three_branches_in_100_nm_grains": 48, "lattice_thermal_diffusivity_mm2_per_s": 3.9, "isochoric_heat_capacity_MJ_per_m3_K": 2.69, "heat_carriers": {"median_free_path_nm": 19, "median_speed_km_per_s": 3.6, "median_lifetime_ps": 5.4, "percent_of_heat_capacity_that_carries_half_the_heat": 2.0}, "frequency_below_which_heat_is_carried_cm-1": {"50%": 110, "90%": 295}, "percent_of_heat_by_frequency_cm-1": {"0 to 50": 14, "50 to 100": 31, "100 to 150": 18, "150 to 200": 16, "200 to 250": 8, "250 to 300": 4, "300 to 350": 4, "350 to 400": 1, "over 400": 4}, "percent_of_heat_by_branch": {"1": 20, "2": 21, "3": 18, "4": 8, "5": 7, "6": 6, "7 to 60": 20}, "modes_that_carry_the_most_heat": [{"branch": 2, "at": "q = (1/5, 0, 0)", "equivalent_wavevectors": 6, "frequency_cm-1": 46, "speed_km_per_s": 5.4, "lifetime_ps": 29, "percent_of_heat": 5.3}, {"branch": 3, "at": "q = (0, 0, 1/5)", "equivalent_wavevectors": 2, "frequency_cm-1": 77, "speed_km_per_s": 7.7, "lifetime_ps": 33, "percent_of_heat": 5.1}, {"branch": 1, "at": "q = (1/5, 0, 0)", "equivalent_wavevectors": 6, "frequency_cm-1": 36, "speed_km_per_s": 4.3, "lifetime_ps": 35, "percent_of_heat": 4.2}, {"branch": 3, "at": "q = (1/5, 0, 0)", "equivalent_wavevectors": 6, "frequency_cm-1": 81, "speed_km_per_s": 7.6, "lifetime_ps": 11, "percent_of_heat": 4.0}, {"branch": 3, "at": "q = (0, 1/5, 1/5)", "equivalent_wavevectors": 6, "frequency_cm-1": 98, "speed_km_per_s": 6.4, "lifetime_ps": 12, "percent_of_heat": 2.8}, {"branch": 2, "at": "q = (1/5, 0, 1/5)", "equivalent_wavevectors": 6, "frequency_cm-1": 64, "speed_km_per_s": 4.4, "lifetime_ps": 20, "percent_of_heat": 2.4}, {"branch": 1, "at": "q = (1/5, 0, 1/5)", "equivalent_wavevectors": 6, "frequency_cm-1": 50, "speed_km_per_s": 3.6, "lifetime_ps": 23, "percent_of_heat": 1.9}, {"branch": 2, "at": "q = (0, 1/5, 1/5)", "equivalent_wavevectors": 6, "frequency_cm-1": 65, "speed_km_per_s": 5.0, "lifetime_ps": 12, "percent_of_heat": 1.8}], "heat_capacity_weighted_anharmonic_linewidth_percent_of_frequency": 1.0, "cubic_forces_at_classical_thermal_displacements_percent_of_harmonic": 11, "four_phonon_percent_of_heat_carrying_phonons_scattering": 6, "tunnelling_percent_of_conductivity": 6}, "measured": ["Measured: thermal conductivity 11.891 W/(m K) (single crystal, along a).", "Measured: thermal conductivity 11.591 W/(m K) (single crystal, along c)."], "structure": {"cell": {"a": 9.286, "c": 7.225}, "sites": [["Y", "3a", 0, 0, 0], ["Al", "9d", 0.4442, 0, 0], ["B", "3b", 0, 0, 0.5], ["B", "9e", 0.557, 0, 0.5], ["O", "9e", 0.1488, 0, 0.5], ["O", "9e", 0.4087, 0, 0.5], ["O", "18f", 0.0331, 0.816, 0.1881]], "relaxed_in": "r²SCAN", "starting_structure": "a calculated one from the Materials Project"}, "ground_state": {"method": "r²SCAN", "program": "dft", "energy_above_hull_meV_per_atom": 0, "magnetic_order": "none"}, "notes_on_the_results": {"notes": ["The conductivity would be 6% higher without four-phonon scattering, and unchanged in the relaxation-time approximation.", "Our own correction for the longest sound waves, which phono3py's mesh samples poorly, gives 13% of the conductivity.", "Tunnelling isn't calculated again for the mean values without four-phonon scattering, with one isotope of each element and in grains, but is held at 0.59 W/(m K).", "By the fitted force constants, the lowest optical mode at Γ is 83 cm⁻¹, with 47% of its kinetic energy on O (23% on O2 and 20% on O3) and 44% on Y; and the lowest mode of the waves that double the cell, at q = (1/2, 0, 1/2), is 81 cm⁻¹, with 61% of its kinetic energy on Y and 28% on O (19% on O3).", "A separate calculation of its harmonic spectrum, by frozen waves, found no imaginary mode at its own wavevectors."]}, "run_times": {"this_property": ["Drawing of randomly displaced supercells: 3 s on 4 vCPUs (Intel Xeon).", "r²SCAN single point, 12 runs: from 15 s (80 atoms, 3 k-points) to 21 s (60 atoms, 2×2×2 k-mesh) on 4 vCPUs (AMD EPYC), summing to 3.6 min.", "r²SCAN single point, 62 runs: from 7 s (60 atoms, 9 k-points) to 22 s (100 atoms, 12 k-points) on 16 vCPUs (AMD EPYC), summing to 13 min.", "r²SCAN DFPT permittivity and Born charges with their ground state (20 atoms, 4×4×4 k-mesh, further k-points of its own for the field's response): 10 s on 16 vCPUs (AMD EPYC).", "phono3py and FourPhonon, phonon Boltzmann transport with three-phonon scattering and randomly sampled four-phonon processes, after a fit of force constants to given forces (20 atoms, 375 three-phonon q-points): 4.0 min on 16 vCPUs (AMD EPYC).", "Together these used 4.7 vCPU-hours."]}}